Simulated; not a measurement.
{"property": "capture of carriers at a defect's level", "host": "α-Al₂O₃", "formula": "Al2O3", "space_group": "R-3c", "defect": "W on a site of Al", "symbol": "W_Al", "level": "(-3/-4)", "series": ["Capture at the levels of W_Al in α-Al₂O₃", "Capture at the (-3/-4) level of W_Al in α-Al₂O₃, alone and with a neighbouring defect", "Capture at the (-3/-4) level of defects on a site of Al in α-Al₂O₃", "Capture at the (-3/-4) level of W on a cation's site, in several hosts"], "method": "Every value is calculated by DFT, and not measured, in our plane-wave PAW DFT code. Each is under its method's name: the screened hybrid HSE06; DD-r²SCAN, which is r²SCAN with a share of 1/ε∞ = 0.322 of unscreened exact exchange; the middle-range hybrid HISS; or plain r²SCAN, whose gap is too narrow. The cell has 190 sites, on r²SCAN's lattice, with one mean-value k-point and smooth cutoffs centred on 510 eV (HSE06 and HISS) and 540 eV (DD-r²SCAN and r²SCAN). Each charge's start came from a search of many sites, shapes and spins in r²SCAN and HSE06. HSE06 relaxed those starts. To find two states that a downhill path joins, one charge's structure is then given the other charge and relaxed. Each method relaxed both states at those spins, and followed each along the line through the minima, with closed shells kept unpolarised. Lower electronic states were searched for at both minima's structures, and not at the other points. The points take a looser SCF tolerance than the default, which moved a test's energy by under 0.2 meV. Where the carrier leaves its orbital on the defect, the difference of the two curves is extended as a straight line. Levels have Kumagai and Oba's correction (Phys. Rev. B 89, 195205), and count from that method's own band edges. The ions beyond the cell are added, as a second vibration that a point charge displaces, to the relaxation energies, Huang–Rhys factors, light, barriers and cross-sections. Cross-sections follow Alkauskas, Yan and Van de Walle (Phys. Rev. B 90, 075202), on each method's anharmonic curves. All take HSE06's electron–phonon coupling with the bands within 26 meV of the edge, uncorrected for the cell's charge, and a point charge's Sommerfeld factor at HSE06's harmonic mean mass. That analysis is by our own code. There is no spin–orbit coupling, dispersion term, vibrational entropy or narrowing of the gap by vibrations.", "lab_check": {"result": "This kind missed most of the marks that were set before it was compared with measurements. Only its levels passed. The figures are HSE06's, mostly for Si, Ge and GaN, and no gate oxide or silicon nitride was checked.", "levels": "Passed in HSE06 and DD-r²SCAN, and missed in the other two. 55 of 57 were found, and missed by 0.13 eV on average (10% of the gap), and by up to 0.67. DD-r²SCAN's missed by 0.13, HISS's by 0.18 and r²SCAN's by 0.28. Differences within a host missed by 0.14 eV, which is 90% of their mean size, though those over 0.2 eV had the right sign in 93% of pairs. The only three in oxides (Ga₂O₃ and ZnO) were all about 0.4 eV too shallow (34 to 71% of their depth). HSE06's gaps of GaN and AlN are 8% too narrow, and the other hybrids' 5 to 16% too wide. Oxides' gaps may be further off.", "relaxation_energies": "Missed. 20 were too large by 0.17 eV on average (53% of the measured mean), as an offset and not a factor, and the other hybrids' were larger still. In GaN about 0.07 eV of that comes from how the measured ones are defined. Changes within a host were good to 28%, and those over 0.1 eV had the right sign in 96% of pairs. Ten phonon energies were 37% too low, largely as they leave out the ions beyond the cell.", "light": "Missed. All 16 energies were too low, by 0.45 eV on average (17%; DD-r²SCAN's missed by 12% and HISS's by 11%) and by up to 1.3 in ZnO, though changes over 0.2 eV within a host all had the right sign. Ten widths in GaN were within 11% on average, but their order was unreliable.", "cross_sections": "Missed badly. 30 of 44 got a value. The 16 that release under three times their relaxation energy were off by a median factor of 10, and by up to 10⁵. The other 14 were off by a median factor of about 6,000, and by up to 10¹⁰ or more, nearly all too low, as were all 7 at attractive centres.", "barriers": "Missed. The cross-sections' own had a value for only 11, which missed by 0.02 eV on average, or as much as their size. Of the 16 classical barriers on the curves, 8 were under 0.1 eV, and the rest were 0.12 to 2.3 eV. So a high barrier or a small cross-section here doesn't show that the real capture is slow."}, "known_error": "A random sample, of 69 levels of 25 defects, was repeated in HSE06 in a cell about twice as large, at one k-point. In gaps over 2 eV the levels moved by 0.3% of the gap on average, the relaxation energies by 1.5% of their mean and the barriers by 5% of theirs. In narrower gaps those were 1.3%, 7% and 27%, the last mostly in a few cases. Cross-sections typically moved under twofold, but at worst by over 10⁵ (in Ge). By the later, fuller set of those repeats, about one in nine distances between the minima, and one in seven Huang–Rhys factors, moved by 10% or more. Searching 26 crossings in all coordinates changed their barriers by about 20% of their mean, and lowered 5 by over 0.1 eV. In a small cell, VASP's HSE06 repeated 172 sums of the two relaxation energies to 0.3% of their mean in the wider gaps, and to 0.5% in the narrower. In one more it ended in another electronic state, and was 55% higher. A barrier that rests on an extended curve is rough. Searching 47 defects again, with three times the random moves, found a state that was over 0.1 eV lower at 5 of their 154 stable charges (3%), all in oxides.", "definitions": "Q is the mass-weighted distance along the straight line from the higher charge's minimum (x = 0) to the lower's (x = 1). A charge's relaxation energy is its energy at the other's structure above its own minimum. Its phonon energy is from the cell's curvature along Q about that minimum, and its Huang–Rhys factor counts the phonons in its relaxation. A barrier on the curves is the least classical energy at which the two states meet, with the carrier at its band's edge. Tunnelling or a crossing off the line can make a real activation energy far lower, and a repulsive centre's field adds to it. Marcus's is (released − λ)²/4λ, for the mean relaxation energy λ, where the two are within twofold. A capture is inverted if it releases more than the final charge's relaxation energy. Light's energies are vertical ones, between the level and that band's edge. They're given where they lie in the gap and both charges keep the carrier on the defect, and don't show that it glows. A width is at half height, for a Gaussian. It takes one vibration along the line for all those in the cell, and so is narrower than they would give wherever soft and stiff ones both take part. A cross-section is for direct capture by many phonons alone, into one final structure, and is the coefficient over √(3kT/m), with the density-of-states mass. It leaves out capture through excited or hydrogen-like states, other vibrations, Auger capture and light, so a real one can be far larger. The carrier is taken to be in its band, though many oxides trap holes by themselves. A host's atom between the sites, with an empty site beside it, has sometimes just swung aside by about 1 Å, with its bonds whole. A small v is a vacancy.", "notes_with_values_in_HSE06_unless_they_name_another_method": ["Some of these results are doubtful; see the notes after them."], "band_gap_eV": {"HSE06": 8.11, "DD-r²SCAN": 10.15, "HISS": 9.45, "r²SCAN": 7.15}, "level_above_valence_band_eV": {"HSE06": 7.32, "DD-r²SCAN": 8.45, "HISS": 8.05, "r²SCAN": 6.59}, "distance_between_the_minima_u½Å": {"HSE06": 9.64, "DD-r²SCAN": 9.85, "HISS": 9.8, "r²SCAN": 9.64}, "longest_move_of_an_atom_Å": {"HSE06": 1.27, "DD-r²SCAN": 1.29, "HISS": 1.29, "r²SCAN": 1.27}, "part_of_each_relaxation_energy_from_ions_beyond_the_cell_eV": 0.39, "states": [{"charge": -3, "net_spin_μB": 0, "structure_in_HSE06": "One W lies 0.39 Å from a 6-fold site of Al, with 6 O at 2.10 to 2.26 Å and 3 Al at 2.46 to 2.57 Å. Of the host's other atoms, these have drawn together: Al–Al from 3.85 to 2.78 Å. Of the host's other atoms, these have drawn apart: O–Al from 1.97 to 2.59 Å, O–Al from 1.97 to 2.63 Å, Al–O from 1.97 to 2.62 Å and Al–O from 1.97 to 2.60 Å.", "relaxation_energy_eV": {"HSE06": 1.76, "DD-r²SCAN": 1.91, "HISS": 1.83, "r²SCAN": 1.79}, "phonon_energy_meV": {"HSE06": 41, "DD-r²SCAN": 42, "HISS": 42, "r²SCAN": 41}, "Huang_Rhys_factor": {"HSE06": 37.0, "DD-r²SCAN": 40.0, "HISS": 38.0, "r²SCAN": 38.0}}, {"charge": -4, "net_spin_μB": 1, "structure_in_HSE06": "One O lies between the sites, with 4 Al at 1.86 to 1.96 Å and 2 O at 2.16 to 2.31 Å. One O lies between the sites, with 4 Al at 1.83 to 1.93 Å and 3 O at 2.16 to 2.28 Å. One W lies 0.42 Å from a 6-fold site of Al, with 5 O at 2.08 to 2.35 Å and 3 Al at 2.46 to 2.54 Å. A 4-fold site of O is empty, 1.14 Å from the O, 1.08 Å from the O and 4.25 Å from the W. A 4-fold site of O is empty, 1.76 Å from the O, 3.80 Å from the O and 1.55 Å from the W. The two empty sites are 2.73 Å apart. Of the host's other atoms, these have drawn together: Al–Al from 3.22 to 2.52 Å. Of the host's other atoms, these have drawn apart: O–Al from 1.97 to 2.67 Å.", "relaxation_is_a_rough_one_from_an_extended_curve_in": "HSE06, DD-r²SCAN, HISS and r²SCAN", "relaxation_energy_eV": {"HSE06": 3.25, "DD-r²SCAN": 2.83, "HISS": 2.89, "r²SCAN": 3.05}, "phonon_energy_meV": {"HSE06": 46, "DD-r²SCAN": 47, "HISS": 47, "r²SCAN": 45}, "Huang_Rhys_factor": {"HSE06": 66.0, "DD-r²SCAN": 56.0, "HISS": 57.0, "r²SCAN": 62.0}}], "electron_capture": {"reaction": "W_Al(-3) + e⁻ → W_Al(-4)", "centre": "repulsive", "energy_released_eV": {"HSE06": 0.79, "DD-r²SCAN": 1.7, "HISS": 1.39, "r²SCAN": 0.56}, "barrier_rests_on_an_extended_curve_in": "HSE06", "Marcus's_barrier_eV": {"HSE06": 0.29, "DD-r²SCAN": 0.05, "HISS": 0.1, "r²SCAN": 0.36}, "absorbed_light_that_frees_the_carrier_eV": {"HSE06": 2.55, "DD-r²SCAN": 3.61, "HISS": 3.23, "r²SCAN": 2.35}, "doubts_on_the_cross_section": "A point charge overstates the repulsion of so heavy or weakly screened a carrier.", "direct_multiphonon_cross_section_at_300_K_cm²": {"HSE06": "under 1e-24", "DD-r²SCAN": "under 1e-24", "HISS": "under 1e-24", "r²SCAN": "under 1e-24"}, "in_HSE06": {"coupling_eV_per_u½Å": 0.026, "coupling_taken_at": "W_Al(-4)", "Sommerfeld_factor_at_300_K": 7.3e-06}}, "hole_capture": {"reaction": "W_Al(-4) + h⁺ → W_Al(-3)", "centre": "attractive", "energy_released_eV": {"HSE06": 7.32, "DD-r²SCAN": 8.45, "HISS": 8.05, "r²SCAN": 6.59}, "barrier_on_the_curves_eV": {"HSE06": "not found, as the level stops moving", "DD-r²SCAN": "not found, as the level stops moving", "HISS": "not found, as the level stops moving", "r²SCAN": "not found, as the level stops moving"}, "Marcus's_barrier_eV": {"HSE06": 2.32, "DD-r²SCAN": "over 2.5", "HISS": "over 2.5", "r²SCAN": 1.8}, "emitted_light_eV": {"HSE06": 5.57, "DD-r²SCAN": 6.54, "HISS": 6.22, "r²SCAN": 4.8}, "no_cross_section": "The curves give none."}, "agreement_between_methods": {"the_level_lies": {"in the gap's upper half": "HSE06, DD-r²SCAN, HISS and r²SCAN"}, "the_electron's_capture_is": {"not inverted": "HSE06, DD-r²SCAN, HISS and r²SCAN"}, "the_hole's_capture_is": {"inverted": "HSE06, DD-r²SCAN, HISS and r²SCAN"}, "range_of_λ_among_the_hybrids_as_percent_of_its_mean": 6}, "atoms_in_HSE06": {"orbital_that_takes_the_carrier": "By Löwdin's projections at x = 0.5 and one k-point, which can make like atoms differ, it has 65% on W1 (mostly d) and 10% on O3 (mostly p), and 1% on the half of the atoms that is furthest from the defect.", "bonds_and_near_distances_that_change_most_Å_from_-3_to_-4": ["O8–Al6 3.251 → 1.930", "O3–Al5 3.147 → 1.961", "O3–W1 2.156 → 3.287", "Al4–O3 2.886 → 1.871", "Al3–O7 1.907 → 2.543", "Al1–O3 2.033 → 2.655"], "columns": "atom | place at x = 0, in Å from the defect's middle | move to x = 1, in Å | moments at x = 0 and 1, in μB | Bader charges likewise", "nearest_atoms": ["W1 | 0.00 0.00 0.00 | 0.14 0.06 -0.04 | 0.00 0.76 | 0.04 -0.49", "O1 | -1.31 -1.06 1.25 | 0.27 -0.14 -0.05 | 0.00 0.04 | -1.69 -1.67", "O2 | -1.88 0.38 -0.92 | 0.17 -0.03 -0.15 | 0.00 0.03 | -1.62 -1.65", "O3 | 1.33 -0.95 -1.40 | 0.31 -0.84 -0.90 | 0.00 0.00 | -1.64 -1.77", "O4 | 0.84 1.65 -1.14 | -0.09 0.12 0.00 | 0.00 0.04 | -1.66 -1.65", "O5 | 1.88 0.13 1.09 | -0.16 0.09 0.19 | 0.00 0.04 | -1.66 -1.62", "O6 | -0.79 1.81 1.10 | 0.01 0.06 0.03 | 0.00 0.00 | -1.66 -1.68", "Al1 | 0.10 0.29 -2.44 | -0.11 -0.01 -0.05 | 0.00 0.01 | 2.52 2.46", "Al2 | 0.09 -2.15 1.41 | -0.07 -0.32 0.57 | 0.00 0.01 | 2.48 2.58", "Al3 | 2.58 -1.09 -0.20 | -0.35 0.02 -0.50 | 0.00 0.01 | 2.58 2.39", "O7 | 3.98 -1.09 1.09 | -0.07 0.01 0.11 | 0.00 0.00 | -1.73 -1.72", "O8 | 1.55 -2.50 -3.38 | 0.18 -0.48 -0.74 | 0.00 0.00 | -1.71 -1.72", "Al4 | 2.39 -1.07 -4.09 | -0.10 -0.09 0.15 | 0.00 0.00 | 2.58 2.59", "Al5 | 2.33 -3.76 -2.40 | -0.12 0.10 -0.09 | 0.00 0.00 | 2.59 2.59", "Al6 | 2.35 -3.82 -6.24 | -0.12 0.16 0.39 | 0.00 0.00 | 2.58 2.58"]}, "curves_in_HSE06": {"columns": "x | Q in u½Å | the cell's energy in eV above its own minimum, of W_Al(-3) | of W_Al(-4). Brackets mark a point that the curve leaves out, as one charge's electrons are changing their state there or before it, and a dash one that wasn't obtained.", "points": ["-0.32 | -3.11 | 2.630 | (4.575)", "-0.25 | -2.38 | 1.429 | (3.373)", "-0.17 | -1.64 | 0.627 | (2.567)", "-0.10 | -0.92 | 0.182 | (2.112)", "0.00 | 0.00 | 0.000 | (1.900)", "0.10 | 0.96 | 0.162 | (1.974)", "0.20 | 1.93 | 0.581 | (2.116)", "0.30 | 2.89 | 1.165 | 2.167", "0.40 | 3.86 | 1.811 | 2.157", "0.50 | 4.82 | 2.309 | 2.067", "0.60 | 5.79 | 2.384 | 1.720", "0.70 | 6.75 | 2.090 | 1.156", "0.80 | 7.71 | 1.687 | 0.605", "0.90 | 8.68 | 1.397 | 0.178", "1.00 | 9.64 | 1.360 | 0.000", "1.09 | 10.53 | 1.704 | 0.209", "1.15 | 11.12 | 2.215 | 0.633", "1.22 | 11.74 | 3.116 | 1.440", "1.28 | 12.33 | 4.413 | 2.649"]}, "host_crystal": {"primitive_cell_Å": ["-4.7596 0.0000 0.0000", "2.3798 -4.1219 0.0000", "-2.3798 1.3740 4.3321"], "supercell_matrix": [[-2, -3, -1], [0, 2, -1], [3, 0, -1]], "nearest_image_Å": 12.7, "means_over_directions_in_r²SCAN": {"optical_permittivity": 3.1, "static_permittivity": 10.1, "mean_longitudinal_optical_phonon_meV": 108}, "masses_of_one_band_and_valley_in_HSE06": {"electron": {"density_of_states": 0.38, "harmonic_mean": 0.38}, "hole": {"density_of_states": 2.1, "harmonic_mean": 0.9}}}, "notes_on_the_results": {"notes_with_values_in_HSE06_unless_they_name_another_method": ["W_Al(-3) is never the lowest charge (a negative U), by at least 0.30 eV: -1 and -4 are equal at 7.63 eV from the valence band's edge.", "At the other charge's structure W_Al(-3) has a lower electronic state than the one whose values are given: by 0.07 eV in DD-r²SCAN (net spin 0 μB) and 0.05 eV in r²SCAN (net spin 0 μB).", "When the lowest W_Al(-4) was given a hole, it relaxed to a state 0.54 eV above the lowest W_Al(-3).", "In HSE06, DD-r²SCAN, HISS and r²SCAN the charge correction of W_Al(-4) is large or fits poorly, so the level is less sure.", "In HSE06, DD-r²SCAN, HISS and r²SCAN the level stops moving along the line before it reaches the valence band. An excited state, which an extended curve may follow, or other motions could still take it there, so this doesn't show that holes are captured slowly.", "In HSE06, DD-r²SCAN, HISS and r²SCAN a curve has a hump between the minima, so the straight line is a poor path, and its barriers, phonon energies and cross-sections may be far off."]}, "run_times": ["HSE06 relaxation and search for lower electronic states in our DFT code, 4 runs (190 atoms): 20 to 71 s each on one H100.", "HSE06 in our DFT code: both charges' relaxations, the points of both curves, and the searches for lower electronic states (190 atoms): 246 s on one H100.", "HSE06 relaxation of the perfect supercell, and band edges in the primitive cell, in our DFT code (190 atoms): 22 s on one H200.", "HSE06 electron–phonon couplings with the band edges in our DFT code (190 atoms): 70 s on one H100.", "DD-r²SCAN in our DFT code: both charges' relaxations, the points of both curves, and the searches for lower electronic states (190 atoms): 349 s on one H100.", "DD-r²SCAN relaxation of the perfect supercell, and band edges in the primitive cell, in our DFT code (190 atoms): 14 s on one H200.", "HISS in our DFT code: both charges' relaxations, the points of both curves, and the searches for lower electronic states (190 atoms): 420 s on one H100.", "HISS relaxation of the perfect supercell, and band edges in the primitive cell, in our DFT code (190 atoms): 28 s on one H200.", "r²SCAN in our DFT code: both charges' relaxations, the points of both curves, and the searches for lower electronic states (190 atoms): 1,054 s on 32 vCPUs (AMD EPYC 9755).", "r²SCAN relaxation of the perfect supercell, and band edges in the primitive cell, in our DFT code (190 atoms): 12 s on 32 vCPUs (AMD EPYC)."]}